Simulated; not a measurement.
{"formula": "Sr4P2Se", "space_group": "Fd-3m", "property": "orbital make-up of the electronic states", "method": {"name": "r²SCAN+rVV10, with Löwdin's projections of the states", "program": "our DFT code", "known_error": "In our tests on 61 crystals, our DFT code and VASP agreed within 0.05 eV on a centre and 1 point on a share nine times in ten, but another choice of orbitals often changes a share by 10 to 60% of itself, and typically moves a centre by 0.1 eV, or by 0.3 for an early metal's d and 0.7 for a metal's p."}, "notes": ["Our DFT code projects the states on free atoms' orbitals, made orthogonal by Löwdin's method, and our own script averages over energy, so counts and shares are approximate.", "A shell's centre is the mean energy of the middle 80% of its filled states, over all its element's atoms, and its marks are the means around their 10% and 90% points. Its count includes its share of the bonds, so a formally empty shell has one too.", "Energies are from the valence-band top, and states are counted down to −17 eV. A shell may have gaps between its marks, so its centre is a mean and needn't be a level. Weight in a distant band can pull a mark far out, and the centre too.", "The shares of the highest filled and the lowest empty state are means over any states that are degenerate with them. Those within 0.3 eV can differ, since a flatter band nearby can outweigh that state.", "The empty d shell of Sr is projected on for the shares, and not for the counts.", "The d shell of Sr is wide enough to take in part of the neighbours' states, so its weight in the filled states can be too high.", "These states are calculated without spin–orbit coupling, which would split Se 4p.", "The remaining notes are on the crystal's structure and ground state.", "The gap in r²SCAN+rVV10 is typically 20 to 30% too narrow, by our tests."], "caution": "Some of these results are doubtful; see the notes after them.", "values": {"filled_shells": {"P 3p": {"electrons_per_atom": 5.0, "centre_eV": -0.5, "lower_mark_eV": -1.3, "upper_mark_eV": -0.1}, "Se 4p": {"electrons_per_atom": 5.5, "centre_eV": -1.72, "lower_mark_eV": -2.0, "upper_mark_eV": -1.0}}, "shares_within_0.3_eV_of_the_valence_band_top_percent": {"P 3p": 73, "Sr 4d": 23, "Se 4p": 1, "the rest": 3}, "shares_within_0.3_eV_of_the_conduction_band_bottom_percent": {"Sr 4d": 35, "P 3p": 3, "Se 4p": 1, "the rest": 61}, "shares_of_the_highest_filled_state_percent": {"P 3p": 76, "Sr 4d": 22, "the rest": 2}, "shares_of_the_lowest_empty_state_percent": {"Sr 4d": 25, "the rest": 75}}, "structure": {"origin_choice": 2, "cell": {"a": 12.725}, "sites": [["Sr", "32e", 0.2363, 0.2363, 0.2363], ["P", "16c", 0, 0, 0], ["Se", "8b", 0.375, 0.375, 0.375]], "relaxed_in": "r²SCAN+rVV10", "starting_structure": "a calculated one from the Alexandria database"}, "ground_state": {"method": "r²SCAN+rVV10", "program": "our DFT code", "energy_above_hull_meV_per_atom": 95, "magnetic_order": "none"}, "notes_on_the_results": {"notes": ["The rest of the states lies in shells that aren't named, such as most elements' outer s, or in no orbital, as between the atoms. At the conduction-band bottom it is so large that the named shells are a poor description. Most metals' empty p shells aren't projected on, so their neighbours' counts and shares take in part of that weight."]}, "run_times": {"this_property": ["Our DFT code, r²SCAN+rVV10 single point with density of states, 2 runs (14 atoms, 4×4×4 k-mesh, 8×8×8 k-mesh for the density of states): 20 to 22 s each on 16 vCPUs (AMD EPYC).", "Of these, the runs added for the analysis of the shells (methods run: r²SCAN+rVV10) used 5.9 vCPU-minutes.", "Of these, the runs added for the analysis of the band edges (methods run: r²SCAN+rVV10) used 5.3 vCPU-minutes.", "A calculation may also rest on runs that weren't added for it."]}}